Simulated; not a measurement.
{"formula": "MnPt9Al2", "space_group": "P4/mmm", "property": "relaxed structure and formation energy", "method": {"name": "r²SCAN", "program": "our DFT code", "known_error": "On magnetic metals in our tests, it missed measured formation enthalpies by 0.08 eV per atom and volumes by 2% on average. Its competing phases and elements may have used any of our builds. Put on one zero, their energies agreed within 0.13 meV per atom in nine of ten, but about one magnetic run in fifty ended in another state."}, "notes": ["A learned potential took the relaxation's first steps, and DFT finished it. No distortion of lower symmetry was looked for, except any that an order of spins or orbitals brings, so the crystal may be unstable against one.", "The values with spin–orbit coupling rest on a further run, with no atom moved and the spins started along c. All the others leave it out. In our tests on six compounds, our DFT code and VASP differed by 0.01 eV per atom on average in the coupling's effect on the formation energy.", "The hull is built from a list of measured and predicted phases of these elements, in the same method. Most of those were relaxed by a learned potential and then loosely by DFT, which in a few left the potential's cell as it was.", "In our tests the cohesive energies of 22 transition metals missed by 0.4 eV per atom on average, and a compound carries its elements' errors in proportion.", "The states at the Fermi level are averaged over about 0.1 eV.", "A label such as Pt1 counts that element's sites, in the structure's order.", "The formation energy is relative to antiferromagnetic δ-Mn (lower in r²SCAN than its usual form), fcc Pt and fcc Al.", "Our list of phases has no other structure of this formula, so none was compared.", "r²SCAN can give a metal moments that are too large, or that the real one lacks, and can choose the wrong order."], "caution": "Some of these results are doubtful; see the notes after them.", "values": {"formation_energy_eV_per_atom": -0.645, "energy_above_hull_meV_per_atom": 18, "cohesive_energy_eV_per_atom": 5.77, "band_gap_eV": 0.0, "states_at_fermi_level_per_eV_per_atom": 0.77, "unenhanced_sommerfeld_coefficient_mJ_per_K2_per_mol_of_atoms": 1.81, "density_g_per_cm3": 17.43, "volume_Å3_per_atom": 14.8, "magnetic_order": "ferromagnetic", "kind_of_order_is_decided_in_this_method": false, "net_moment_μB_per_formula_unit": 4.54, "formation_energy_with_spin_orbit_eV_per_atom": -0.619, "band_gap_with_spin_orbit_eV": 0.0, "states_at_fermi_level_with_spin_orbit_per_eV_per_atom": 0.78, "dimensions_of_bonding": 3, "is_polar": false, "nearest_neighbours_Å": {"Pt–Al": 2.73, "Pt–Pt": 2.74, "Mn–Pt": 2.76}, "neighbours": {"Mn": "12 Pt (4 at 2.76 and 8 at 2.77 Å) [cuboctahedron]", "Pt1": "4 Mn at 2.76 Å and 8 Pt at 2.77 Å [cuboctahedron]", "Pt2": "8 Pt (4 at 2.74 and 4 at 2.76 Å) and 4 Al at 2.76 Å [cuboctahedron]", "Pt3": "8 Pt (4 at 2.74 and 4 at 2.75 Å) and 4 Al at 2.76 Å [cuboctahedron]", "Pt4": "2 Al at 2.73 Å, 8 Pt (2 at 2.75, 4 at 2.76 and 2 at 2.77 Å) and 2 Mn at 2.77 Å [cuboctahedron]", "Al": "12 Pt (4 at 2.73 and 8 at 2.76 Å) [cuboctahedron]"}, "shortest_distances_of_other_pairs_Å": {"Mn–Al": 3.89, "Mn–Mn": 3.9, "Al–Al": 3.9}, "lowest_mixture_of_other_formulas": [{"formula": "Pt3Al", "space_group": "P4/mbm", "share_of_atoms": 0.667, "formation_energy_eV_per_atom": -0.736, "structure_is_from": "the Materials Project"}, {"formula": "MnPt3", "space_group": "Pm-3m", "share_of_atoms": 0.333, "formation_energy_eV_per_atom": -0.515, "structure_is_from": "the Materials Project"}], "energy_above_that_mixture_meV_per_atom": 18}, "structure": {"cell": {"a": 3.899, "c": 11.682}, "sites": [["Mn", "1a", 0, 0, 0], ["Pt", "1c", 0.5, 0.5, 0], ["Pt", "2e", 0, 0.5, 0.5], ["Pt", "2h", 0.5, 0.5, 0.3348], ["Pt", "4i", 0, 0.5, 0.169], ["Al", "2g", 0, 0, 0.3328]], "relaxed_in": "r²SCAN", "before_relaxation": {"source": "a calculated one from the Alexandria database", "space_group": "P4/mmm", "cell": {"a": 3.926, "c": 11.753}, "sites": [["Mn", "1a", 0, 0, 0], ["Pt", "1c", 0.5, 0.5, 0], ["Pt", "2e", 0, 0.5, 0.5], ["Pt", "2h", 0.5, 0.5, 0.3343], ["Pt", "4i", 0, 0.5, 0.1678], ["Al", "2g", 0, 0, 0.3327]]}}, "notes_on_the_results": {"notes": ["The relaxed crystal is itself among the listed phases, one from Alexandria.", "The magnetic order is undecided, since the lowest states are too close to rank with confidence."]}, "run_times": {"relaxation_and_ground_state": ["The learned potential PET-OMat, first guess at the structure, which DFT may not use (12 atoms): 9 s on 4 vCPUs (Intel Xeon).", "Our DFT code, r²SCAN single point, 2 runs (12 atoms, spin-polarised): 16 s (50 k-points) and 20 s (256 k-points, light settings) on 4 vCPUs (AMD EPYC).", "Our DFT code, r²SCAN single point, 9 runs (spin-polarised): from 13 s (12 atoms, 486 k-points) to 70 s (48 atoms, 64 k-points, light settings) on 16 vCPUs (AMD EPYC), summing to 3.7 min.", "Our DFT code, r²SCAN relaxation (12 atoms, 200 k-points, spin-polarised, 5 steps): 13 s on 16 vCPUs (AMD EPYC).", "Our DFT code, r²SCAN single point with band energies (12 atoms, 648 k-points, bands at 126 k-points, spin-polarised): 21 s on 16 vCPUs (AMD EPYC).", "Our DFT code, r²SCAN single point with density of states (12 atoms, 128 k-points, 1,024-point k-mesh for the density of states, spin-polarised): 20 s on 16 vCPUs (AMD EPYC).", "Our DFT code, r²SCAN+SOC single point with density of states (12 atoms, 128 k-points, 1,024-point k-mesh for the density of states): 40 s on 16 vCPUs (AMD EPYC).", "Together these used 88 vCPU-minutes."]}}